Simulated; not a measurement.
{"formula": "CaAl12O19", "space_group": "P6_3/mmc", "property": "Raman spectrum", "method": {"name": "harmonic modes at Γ, from force constants, Born charges and Raman tensors by perturbation theory in r²SCAN, with Placzek's formula for a powder's areas at 532 nm and 300 K, off resonance", "program": "The DFT code, with our own scripts for the modes, their symmetries and their areas", "known_error": "In our tests on 40 insulators, half of 110 measured Raman lines were met within 1.4%, and nine in ten within 7%; none of those crystals had an imaginary mode at Γ."}, "notes": ["Strongest means of largest area. Widths aren't calculated, and a narrow line may stand taller.", "Only a few kinds of bond are examined in naming a mode's motion, so it may also stretch others.", "The remaining notes are on the crystal's structure and ground state.", "The gap in r²SCAN is typically 20 to 30% too narrow, by our tests."], "caution": "Some of these results are doubtful; see the notes after them.", "values": {"lines_allowed_by_symmetry": 42, "strongest_line_cm-1": null, "strongest_line_percent_of_area": null, "strongest_line_efficiency_1e-9_per_cm_per_sr": null, "total_efficiency_1e-9_per_cm_per_sr": null, "lines": [{"frequency_cm-1": 78, "symmetry": "E2g", "area_percent_of_strongest": null, "kinetic_energy_and_motion": "Ca 78%"}, {"frequency_cm-1": 102, "symmetry": "E2g", "area_percent_of_strongest": null, "kinetic_energy_and_motion": "O 45%, Al 38%, Ca 17%"}, {"frequency_cm-1": 135, "symmetry": "E1g", "area_percent_of_strongest": null, "kinetic_energy_and_motion": "O 51%, Al 49%"}, {"frequency_cm-1": 209, "symmetry": "E2g", "area_percent_of_strongest": null, "kinetic_energy_and_motion": "O 77%, Al 22%"}, {"frequency_cm-1": 274, "symmetry": "A1g", "area_percent_of_strongest": null, "kinetic_energy_and_motion": "Al 56%, O 44%"}, {"frequency_cm-1": 274, "symmetry": "E1g", "area_percent_of_strongest": null, "kinetic_energy_and_motion": "O 57%, Al 43%"}, {"frequency_cm-1": 284, "symmetry": "E2g", "area_percent_of_strongest": null, "kinetic_energy_and_motion": "O 52%, Al 48%"}, {"frequency_cm-1": 318, "symmetry": "A1g", "area_percent_of_strongest": null, "kinetic_energy_and_motion": "Al 56%, O 44%"}, {"frequency_cm-1": 324, "symmetry": "E2g", "area_percent_of_strongest": null, "kinetic_energy_and_motion": "Al 67%, O 33%"}, {"frequency_cm-1": 325, "symmetry": "E1g", "area_percent_of_strongest": null, "kinetic_energy_and_motion": "Al 79%, O 21%"}, {"frequency_cm-1": 337, "symmetry": "E1g", "area_percent_of_strongest": null, "kinetic_energy_and_motion": "O 61%, Al 39%"}, {"frequency_cm-1": 338, "symmetry": "E2g", "area_percent_of_strongest": null, "kinetic_energy_and_motion": "O 58%, Al 42%"}, {"frequency_cm-1": 341, "symmetry": "E1g", "area_percent_of_strongest": null, "kinetic_energy_and_motion": "O 53%, Al 47%"}, {"frequency_cm-1": 346, "symmetry": "E2g", "area_percent_of_strongest": null, "kinetic_energy_and_motion": "O 74%, Al 26%"}, {"frequency_cm-1": 347, "symmetry": "E1g", "area_percent_of_strongest": null, "kinetic_energy_and_motion": "O 65%, Al 35%"}, {"frequency_cm-1": 397, "symmetry": "E2g", "area_percent_of_strongest": null, "kinetic_energy_and_motion": "Al 54%, O 46%"}, {"frequency_cm-1": 440, "symmetry": "A1g", "area_percent_of_strongest": null, "kinetic_energy_and_motion": "O 77%, Al 23%"}, {"frequency_cm-1": 447, "symmetry": "E1g", "area_percent_of_strongest": null, "kinetic_energy_and_motion": "O 87%"}, {"frequency_cm-1": 456, "symmetry": "E2g", "area_percent_of_strongest": null, "kinetic_energy_and_motion": "O 64%, Al 32%"}, {"frequency_cm-1": 463, "symmetry": "E1g", "area_percent_of_strongest": null, "kinetic_energy_and_motion": "O 64%, Al 36%"}, {"frequency_cm-1": 493, "symmetry": "E2g", "area_percent_of_strongest": null, "kinetic_energy_and_motion": "O 69%, Al 31%"}, {"frequency_cm-1": 526, "symmetry": "E1g", "area_percent_of_strongest": null, "kinetic_energy_and_motion": "O 71%, Al 29%"}, {"frequency_cm-1": 531, "symmetry": "E2g", "area_percent_of_strongest": null, "kinetic_energy_and_motion": "O 53%, Al 47%; stretches Al–O"}, {"frequency_cm-1": 540, "symmetry": "A1g", "area_percent_of_strongest": null, "kinetic_energy_and_motion": "Al 58%, O 42%"}, {"frequency_cm-1": 577, "symmetry": "A1g", "area_percent_of_strongest": null, "kinetic_energy_and_motion": "Al 56%, O 44%; stretches Al–O"}, {"frequency_cm-1": 601, "symmetry": "E1g", "area_percent_of_strongest": null, "kinetic_energy_and_motion": "O 69%, Al 31%; stretches Al–O"}, {"frequency_cm-1": 603, "symmetry": "E2g", "area_percent_of_strongest": null, "kinetic_energy_and_motion": "O 68%, Al 32%; stretches Al–O"}, {"frequency_cm-1": 621, "symmetry": "E1g", "area_percent_of_strongest": null, "kinetic_energy_and_motion": "O 63%, Al 37%"}, {"frequency_cm-1": 625, "symmetry": "E2g", "area_percent_of_strongest": null, "kinetic_energy_and_motion": "O 59%, Al 41%"}, {"frequency_cm-1": 643, "symmetry": "A1g", "area_percent_of_strongest": null, "kinetic_energy_and_motion": "O 82%, Al 18%"}, {"frequency_cm-1": 667, "symmetry": "A1g", "area_percent_of_strongest": null, "kinetic_energy_and_motion": "Al 73%, O 27%; stretches Al–O"}, {"frequency_cm-1": 685, "symmetry": "E1g", "area_percent_of_strongest": null, "kinetic_energy_and_motion": "O 73%, Al 27%; stretches Al–O"}, {"frequency_cm-1": 685, "symmetry": "E2g", "area_percent_of_strongest": null, "kinetic_energy_and_motion": "O 74%, Al 26%; stretches Al–O"}, {"frequency_cm-1": 694, "symmetry": "E1g", "area_percent_of_strongest": null, "kinetic_energy_and_motion": "O 77%, Al 23%; stretches Al–O"}, {"frequency_cm-1": 697, "symmetry": "E2g", "area_percent_of_strongest": null, "kinetic_energy_and_motion": "O 75%, Al 25%; stretches Al–O"}, {"frequency_cm-1": 736, "symmetry": "E2g", "area_percent_of_strongest": null, "kinetic_energy_and_motion": "O 85%, Al 15%; stretches Al–O"}, {"frequency_cm-1": 741, "symmetry": "E1g", "area_percent_of_strongest": null, "kinetic_energy_and_motion": "O 86%; stretches Al–O"}, {"frequency_cm-1": 766, "symmetry": "A1g", "area_percent_of_strongest": null, "kinetic_energy_and_motion": "O 85%, Al 15%; stretches Al–O"}, {"frequency_cm-1": 788, "symmetry": "E2g", "area_percent_of_strongest": null, "kinetic_energy_and_motion": "O 61%, Al 39%; stretches Al–O"}, {"frequency_cm-1": 805, "symmetry": "A1g", "area_percent_of_strongest": null, "kinetic_energy_and_motion": "O 92%; stretches Al–O"}, {"frequency_cm-1": 837, "symmetry": "A1g", "area_percent_of_strongest": null, "kinetic_energy_and_motion": "O 94%; stretches Al–O"}, {"frequency_cm-1": 876, "symmetry": "A1g", "area_percent_of_strongest": null, "kinetic_energy_and_motion": "O 69%, Al 31%; stretches Al–O"}], "optical_modes_by_where_symmetry_allows_them": {"Raman": "11A1g + 14E1g + 17E2g", "infrared": "13A2u + 17E1u", "neither Raman nor infrared": "3A1u + 4A2g + 13B1g + 4B1u + 3B2g + 12B2u + 15E2u"}, "mean_electronic_permittivity": 3.08}, "structure": {"cell": {"a": 5.562, "c": 21.819}, "sites": [["Ca", "2c", "1/3", "2/3", 0.25], ["Al", "2a", 0, 0, 0], ["Al", "2b", 0, 0, 0.25], ["Al", "4f", "1/3", "2/3", 0.5283], ["Al", "4f", "1/3", "2/3", 0.6912], ["Al", "12k", 0.1683, 0.3366, 0.1095], ["O", "4e", 0, 0, 0.1501], ["O", "4f", "1/3", "2/3", 0.0546], ["O", "6h", 0.8184, 0.6368, 0.25], ["O", "12k", 0.155, 0.31, 0.5523], ["O", "12k", 0.4966, 0.9932, 0.1494]], "relaxed_in": "r²SCAN", "starting_structure": "a calculated one from the Materials Project"}, "ground_state": {"method": "r²SCAN", "program": "dft", "energy_above_hull_meV_per_atom": 3, "magnetic_order": "none"}, "notes_on_the_results": {"notes": ["By the unsettled areas, the line of largest area, at 876 cm⁻¹ and of symmetry A1g, has an efficiency of 6.14 × 10⁻⁹ per cm and steradian, and 20% of the area of all the lines. Together, they have 30.3 × 10⁻⁹ per cm and steradian.", "No strongest line or area counts as a value, since the structure is unstable as calculated.", "In the vibration at 876 cm⁻¹, with the largest move of an atom taken as 0.1 Å, the first-order changes of length include −0.09 to +0.11 Å for Al–O (1.75 to 2.00 Å long, and changing most at 1.87) and 0.00 to +0.02 Å for Ca–O (2.70 to 2.78 Å long, and changing most at 2.70).", "An imaginary frequency means that in r²SCAN the crystal would distort along that vibration. Moving the atoms along the vibration at 89i cm⁻¹ would lower the space group to P6_3mc.", "An imaginary mode, A2u at 89i cm⁻¹, isn't Raman-active, and so isn't among the lines.", "Its harmonic spectrum, by frozen waves, has a mode of 98i cm⁻¹ at M, so the crystal may distort at 0 K, and all of this is for the undistorted structure."]}, "run_times": {"this_property": ["r²SCAN DFPT Γ-point phonons, permittivity and Born charges with their ground state (64 atoms, 32 k-points, further k-points of its own for the field's response): 4.0 min on 16 vCPUs (AMD EPYC).", "r²SCAN DFPT Raman tensors and χ⁽²⁾ with their ground state (64 atoms, 9 k-points, 16-point k-mesh for the density and further k-points of its own for the field's response): 2.9 min on 16 vCPUs (AMD EPYC).", "Together these used 1.8 vCPU-hours."]}}